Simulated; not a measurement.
{"formula": "La3Ga2Ge4", "space_group": "C2/m", "property": "Bader charges", "method": {"name": "r²SCAN, with Bader's analysis of the density", "program": "our DFT code", "known_error": "In our tests on over 100 crystals, our DFT code's and VASP's mean charges of an element differed by 0.01 e in the median, and by about 0.3 e at most, in perchlorates, where our DFT code's match a calculation with all the electrons."}, "notes": ["Sites are numbered by element in the order of the structure's list, and are given only where an element's atoms differ by 0.05 e or more.", "A Bader charge is not an oxidation state: in a salt it's usually smaller, and in an alloy it also counts how the atoms share the space.", "Our own script averages the atoms' charges, and gives any maximum of the density on a bond between two like atoms of a non-metal or metalloid to those atoms.", "Electrons between the atoms, as in an electride, count as an atom's unless the density has a maximum there."], "caution": "The crystal's structure or ground state is in some doubt; see the notes after the results.", "structure": {"cell": {"a": 11.678, "b": 4.279, "c": 8.64, "beta": 96.32}, "sites": [["La", "2a", 0, 0, 0], ["La", "4i", 0.3323, 0, 0.3314], ["Ga", "4i", 0.3611, 0, 0.6918], ["Ge", "4i", 0.0323, 0, 0.3637], ["Ge", "4i", 0.2995, 0, 0.964]], "relaxed_in": "r²SCAN", "starting_structure": "a calculated one from the Alexandria database"}, "values": {"mean_charges_e": {"La": 1.43, "Ga": -0.42, "Ge": -0.86}, "charges_of_unlike_sites_e": {"Ge1": -0.89, "Ge2": -0.82}, "mean_basin_volumes_Å3": {"La": 23.7, "Ga": 21.5, "Ge": 25.1}}, "ground_state": {"method": "r²SCAN", "program": "our DFT code", "energy_above_hull_meV_per_atom": 31, "magnetic_order": "none"}, "notes_on_the_results": {"notes": ["The remaining notes are on the crystal's structure and ground state.", "The crystal's relaxation moved far from the starting structure."]}, "run_times": {"this_property": ["Our DFT code, r²SCAN single point with Bader charges (9 atoms, 432 k-points): 26 s on 16 vCPUs (Intel Xeon)."]}}